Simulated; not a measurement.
{"title": "HF splitting its H–F bond, from starts over Ga and O, on hydroxylated β-Ga₂O₃(010), with 5.8 terminal OH and 5.8 bridging OH per nm²", "sort": "an etchant's dissociation", "process": "chemical etching, by neutral molecules or atoms in a vacuum, with no ions, light or solvent", "equation": "the surface + HF(g) → F (on 1 Ga) + H (on 1 O)", "notation": "A star marks an atom that is bound to the rest of the solid, a dot a dangling bond, and (g) one molecule or atom in the gas.", "surface": "hydroxylated β-Ga₂O₃(010), with 5.8 terminal OH and 5.8 bridging OH per nm².", "molecules": ["HF, hydrogen fluoride"], "series": [{"series": "A molecule parts over two of the surface's atoms (the proton's relay: none; the surface: hydroxylated β-Ga₂O₃(010), with 5.8 terminal OH and 5.8 bridging OH per nm²; the atoms to which its halves are drawn: Ga and O)", "what_changes": "the etchant", "here": "HF"}, {"series": "A molecule parts over two of the surface's atoms (the etchant: HF; the proton's relay: none; the atoms to which its halves are drawn: a cation and O)", "what_changes": "the surface and its site", "here": "hydroxylated β-Ga₂O₃(010), with 5.8 terminal OH and 5.8 bridging OH per nm²; Ga and O"}], "method": {"slab": "The slab was cut from the bulk crystal, with 6 planes, of which the lowest 2 are held. Water was split on it, at places that were sought with the learned potential PET-MAD and ranked in r²SCAN+rVV10. Its back has the same ending, which is held too. For this record DFT relaxed all but the 64 held atoms of the slab's 168 (Ga₄₈H₃₂O₈₈), in a periodic cell of 11.59 by 12.21 Å at 104° (1.37 nm²) that is 25 Å high. The cell's sides and the held atoms' places were set beforehand, with our DFT code, another plane-wave PAW code.", "dft": "Plane-wave PAW DFT in VASP 6.6.1, with a cutoff of 500 eV, the Γ point alone, Gaussian smearing of 0.01 eV and a dipole correction. Each gas is one molecule in a box, at the same cutoff. The PAW datasets are VASP's F_GW_new, Ga_d, H_GW and O_GW_new, whose projectors are applied in real space on slabs. Structures were converged on r²SCAN+rVV10's own forces, to 0.03 eV/Å unless a doubt says otherwise, by our optimiser, in which a learned potential only chooses the next point. Each energy is then a single point from a fresh start, with its total moment held at a whole number. Where a closed shell on a slab had orbitals that polarise easily, or a narrow gap, a start with opposed moments was tried too, and a triplet if that won, if the gap was narrow or, in r²SCAN+rVV10, if one atom had filled and empty levels close together. A molecule with a small gap was tried at other total moments. Other methods began from r²SCAN+rVV10's moments, and on a slab kept an open shell's total. The lowest state is given, and that search can miss a lower one. The values in HSE06-D3(BJ), rev-vdW-DF2 and RPBE are such single points on r²SCAN+rVV10's structures, and not those methods' own minima or saddles. RPBE has no dispersion term, so can put a state that dispersion binds, as it does a large adsorbed molecule, far too high. The values on a finer k-mesh are single points on the same structures. Short launches in RPBE start each run, seed its spins, and print the charges of r²SCAN+rVV10's orbitals, which they then hold still. Their energies and forces, of which VASP can warn, aren't used. HSE06's exact exchange is on VASP's coarser grid (PRECFOCK = Fast), which by an estimate puts about 1% of such cases off by 0.02 to 0.05 eV, or over 10% of a small value.", "search": "Paths were searched with the potential PET-MAD (PET-MAD-S 1.6, learned from r²SCAN without spin), with D3(BJ) added. From 5 choices of reacting atoms it relaxed 164 poses with the bonds half made, tried to climb from 14 of them to saddles, and drove the bonds from 16 other starts, and found 20 paths, repeats included. The choices were of these sorts: over two bonded atoms; over two atoms that aren't bonded. 6 of the lowest paths were then tried in DFT. The record gives one that runs downhill from the gas if there is one, and otherwise the lowest, preferring those without side reactions. Each saddle has a negative curvature in DFT, and was followed down on both sides. A lower path, or another reaction altogether, may exist. Any barrier between the gas and the path's start wasn't searched for in DFT. Beside those counts, a second search from 31 new starts, with another learned potential, offered DFT two further paths. DFT also relaxed an adsorbed form that an earlier search had met on this surface, for this step or another. That gave the adsorbed complex.", "zero_point_terms": "They are harmonic, from the vibrations of 12 atoms at and around the reacting bonds, with all the others held. DFT's are from central differences of 0.03 Å, which soften the turning of an X–H, so that a free H₂'s or HF's reads up to about 200i cm⁻¹. "}, "known_errors": ["This sort of step hasn't been checked against measurements. Where 17 saddles from the same search were set against experiments, mostly for small molecules on silicon and metals, r²SCAN+rVV10's energy from the gas was off by 0.38 eV on average (70% of their mean size), and too low in 16. These checks, and any counts of repeated searches, are from calculations in our DFT code, another code. The quickest 26 of 28 steps that were searched afresh in both codes had the same sort of outcome, though in one a search found only a part of the path. Their r²SCAN+rVV10 barriers and other energies differed by a mean 0.018 eV (under 2%), and by at most 0.05 eV but for two reaction energies (0.13 and 0.28 eV), whose searches probably found different products. The other 2 weren't compared.", "In a random 44 steps with a whole barrier, a harder search from another seed moved that by a mean 0.04 eV (3%), and lowered no highest saddle by over 0.05 eV, but in two it found only a barrier 0.3 or 0.5 eV (5 or 48%) higher. Of eight with a partial or stray path, it lowered one by 1.05 eV (75% of those barriers' mean). Of 11 with no barrier, it gave a saddle in one. ", "Energies are electronic ones, extrapolated to no smearing, with no zero-point, thermal or entropy terms and no spin–orbit coupling. They hold for this slab and coverage, and the slab's size wasn't varied for this case."], "reacting_bonds": {"mechanism_searched": "The molecule's F is drawn towards Ga, but may end elsewhere. Its H is drawn towards O, but may end elsewhere.", "site_and_mechanism": "over two bonded atoms", "bonds_to_break": ["F169–H170"], "pairs_that_the_search_drew_together": ["Ga125–F169", "O132–H170"]}, "outcome": "One saddle was found on the path.", "values": [{"quantity": "barrier", "definition": "The energy of the saddle less that of the adsorbed complex. The path itself starts 0.14 eV above the latter, and no barrier between those two was calculated.", "eV": {"r²SCAN+rVV10": 0.21, "HSE06-D3(BJ)": 0.23, "rev-vdW-DF2": 0.3, "RPBE": 0.33, "r²SCAN+rVV10 on a finer k-mesh": 0.21}, "agreement": "The slab's 3 methods with dispersion span 0.09 eV, or 43% of r²SCAN+rVV10's value.", "zero_point_term_to_add_eV": {"r²SCAN+rVV10": 0.01}}, {"quantity": "saddle's energy from the gas", "definition": "The energy of the saddle less that of the reactants apart. It's negative where the saddle lies below the gas's level.", "eV": {"r²SCAN+rVV10": -0.67, "HSE06-D3(BJ)": -0.55, "rev-vdW-DF2": -0.56, "RPBE": -0.21, "r²SCAN+rVV10 on a finer k-mesh": -0.67}, "agreement": "The slab's 3 methods with dispersion agree on the sign, and span 0.12 eV, or 18% of r²SCAN+rVV10's value. RPBE, without dispersion, has the same sign as r²SCAN+rVV10.", "zero_point_term_to_add_eV": {"r²SCAN+rVV10": 0.06}}, {"quantity": "reverse barrier", "definition": "The energy of the saddle less that of the path's end.", "eV": {"r²SCAN+rVV10": 0.63, "HSE06-D3(BJ)": 0.53, "rev-vdW-DF2": 0.52, "RPBE": 0.35, "r²SCAN+rVV10 on a finer k-mesh": 0.64}, "agreement": "The slab's 3 methods with dispersion span 0.11 eV, or 17% of r²SCAN+rVV10's value.", "zero_point_term_to_add_eV": {"r²SCAN+rVV10": -0.06}}, {"quantity": "adsorption energy", "definition": "The energy of the adsorbed complex less that of the reactants apart. It's negative where the gas binds, before it reacts. Only places near the reacting sites were searched.", "eV": {"r²SCAN+rVV10": -0.89, "HSE06-D3(BJ)": -0.78, "rev-vdW-DF2": -0.86, "RPBE": -0.53, "r²SCAN+rVV10 on a finer k-mesh": -0.89}, "agreement": "The slab's 3 methods with dispersion agree on the sign, and span 0.11 eV, or 12% of r²SCAN+rVV10's value. RPBE, without dispersion, has the same sign as r²SCAN+rVV10.", "zero_point_term_to_add_eV": {"r²SCAN+rVV10": 0.05}}, {"quantity": "reaction energy", "definition": "The energy of the path's end less that of the reactants apart. It's negative where the step releases energy. The product is the minimum in which this path ends, and may not be the lowest.", "eV": {"r²SCAN+rVV10": -1.31, "HSE06-D3(BJ)": -1.07, "rev-vdW-DF2": -1.08, "RPBE": -0.55, "r²SCAN+rVV10 on a finer k-mesh": -1.31}, "agreement": "The slab's 3 methods with dispersion agree on the sign, and span 0.24 eV, or 18% of r²SCAN+rVV10's value. RPBE, without dispersion, has the same sign as r²SCAN+rVV10.", "zero_point_term_to_add_eV": {"r²SCAN+rVV10": 0.12}}], "rate_constants": {"about": "log₁₀ of rates in s⁻¹ over one saddle at one site, by harmonic transition-state theory. Each takes its method's energies, and r²SCAN+rVV10's quantum vibrations of the atoms that the zero-point terms cover, with those under 50 cm⁻¹ raised to that. The spread is that of the methods with dispersion. It isn't the whole error, since tunnelling, other paths, anharmonic motion and the other atoms' entropy are left out. None is given where a barrier is too low for the theory, or from a molecule that the method binds by under 3kT. They haven't been checked against measurements, and aren't rates of growth or etching.", "tables": [{"of": "From the adsorbed complex over the saddle. The molecule can desorb instead, so this doesn't rank gases by how readily they react.", "rates": [{"celsius": 25, "log10_per_second": {"r²SCAN+rVV10": 8.9, "HSE06-D3(BJ)": 8.7, "rev-vdW-DF2": 7.5, "RPBE": 7.0}, "spread_in_decades": 1.4}, {"celsius": 250, "log10_per_second": {"r²SCAN+rVV10": 10.8, "HSE06-D3(BJ)": 10.7, "rev-vdW-DF2": 10.0, "RPBE": 9.8}, "spread_in_decades": 0.8}, {"celsius": 600, "log10_per_second": {"r²SCAN+rVV10": 11.9, "HSE06-D3(BJ)": 11.8, "rev-vdW-DF2": 11.4, "RPBE": 11.3}, "spread_in_decades": 0.5}]}, {"of": "Backwards from the path's end over the saddle.", "rates": [{"celsius": 25, "log10_per_second": {"r²SCAN+rVV10": 3.4, "HSE06-D3(BJ)": 5.2, "rev-vdW-DF2": 5.3, "RPBE": 8.2}, "spread_in_decades": 1.9}, {"celsius": 250, "log10_per_second": {"r²SCAN+rVV10": 7.8, "HSE06-D3(BJ)": 8.8, "rev-vdW-DF2": 8.9, "RPBE": 10.6}, "spread_in_decades": 1.1}, {"celsius": 600, "log10_per_second": {"r²SCAN+rVV10": 10.2, "HSE06-D3(BJ)": 10.8, "rev-vdW-DF2": 10.9, "RPBE": 11.9}, "spread_in_decades": 0.7}]}]}, "notes": ["A separate search over sites and conformers found no product of this equation alone that lies more than 0.05 eV below this path's.", "In the potential, 6 of the 20 paths that were found reached the product with no saddle."], "states": {"about": "All of these are r²SCAN+rVV10's, unless a key names another method. An atom's number is its place in the cell, and a bonded neighbour is any atom within about 1.3 times the sum of the covalent radii, which at a saddle can be a mere contact. Energies count from the surface before the step, with any arriving gas far away. An imaginary wavenumber is from DFT's curvature along a direction that the optimiser's model gave, so its size is roughly a lower limit. Stiff vibrations are the harmonic ones above 1300 cm⁻¹, of the atoms around the reacting bonds alone. A slab's gap and edges are those of the whole thin slab at its k-points, surface states and underside included, so they aren't the material's own. Where a molecule has no bound empty level, its LUMO is a state of its box. The dipole is the whole cell's, and is positive where its positive end is on top. Bader's charges are from VASP's smooth valence density, in basins that critic2 found, and in tests lay up to 0.23 e from those of our DFT code (about 6% of Si's, and 10% of H's). ", "in_order": [{"state": "the surface before the step", "is": "a minimum", "stiff_vibrations_per_cm": [2921, 3826], "bonded_neighbours_Å": {"Ga125": "O105 1.87, O132 1.89, O153 1.90, O137 1.93, O113 2.08", "O132": "Ga141 1.84, Ga125 1.89, Ga123 1.97"}, "bader_charges_e": {"Ga125": 1.95, "O132": -1.28}, "gap_eV": {"r²SCAN+rVV10": 3.4, "HSE06-D3(BJ)": 4.62}, "band_edges_from_the_vacuum_eV": {"r²SCAN+rVV10": {"highest_filled": -6.92, "lowest_empty": -3.52}, "HSE06-D3(BJ)": {"highest_filled": -7.8, "lowest_empty": -3.17}}, "dipole_e_Å": -0.06}, {"state": "the arriving gas", "is": "a molecule of HF", "lengths_Å": {"F169–H170": 0.92}, "stiff_vibrations_per_cm": [4055], "bonded_neighbours_Å": {"F169": "H170 0.92", "H170": "F169 0.92"}, "bader_charges_e": {"F169": -0.77, "H170": 0.77}, "homo_lumo_gap_eV": {"r²SCAN+rVV10": 9.72, "HSE06-D3(BJ)": 10.73}}, {"state": "the adsorbed complex", "is": "a minimum off the path, the lowest that was found with the gas whole, which may lie at another site", "energy_eV": -0.89, "lengths_Å": {"F169–H170": 1.09, "H170–O153": 1.27, "F169–H146": 1.57}, "stiff_vibrations_per_cm": [1445, 1532, 2658, 3791], "bonded_neighbours_Å": {"H146": "O133 0.99", "O153": "H167 0.96, Ga125 1.89", "F169": "H170 1.09", "H170": "F169 1.09"}, "bader_charges_e": {"H146": 0.69, "O153": -1.3, "F169": -0.8, "H170": 0.72, "sum over the atoms from the gas": -0.08}, "gap_eV": {"r²SCAN+rVV10": 3.42, "HSE06-D3(BJ)": 4.64}, "dipole_e_Å": -0.49}, {"state": "the path's start", "is": "a minimum", "energy_eV": -0.75, "lengths_Å": {"F169–H170": 0.98, "Ga125–F169": 3.47, "O132–H170": 2.56}}, {"state": "the saddle", "is": "a saddle", "energy_eV": -0.67, "lengths_Å": {"F169–H170": 0.95, "Ga125–F169": 3.02, "O132–H170": 2.01}, "stiff_vibrations_per_cm": [2977, 3565, 3805], "bonded_neighbours_Å": {"Ga125": "O105 1.88, O153 1.89, O132 1.90, O137 1.94, O113 2.07", "O132": "Ga141 1.84, Ga125 1.90, Ga123 1.97", "F169": "H170 0.95", "H170": "F169 0.95"}, "bader_charges_e": {"Ga125": 1.96, "O132": -1.28, "F169": -0.84, "H170": 0.8, "sum over the atoms from the gas": -0.04}, "gap_eV": {"r²SCAN+rVV10": 3.42, "HSE06-D3(BJ)": 4.64}, "dipole_e_Å": -0.2}, {"state": "the path's end", "is": "a minimum", "energy_eV": -1.31, "lengths_Å": {"F169–H170": 2.32, "Ga125–F169": 1.84, "O132–H170": 0.99}, "stiff_vibrations_per_cm": [3004, 3383, 3807], "bonded_neighbours_Å": {"Ga125": "F169 1.84, O153 1.92, O137 1.94, O105 1.97, O113 2.11, O132 2.15", "O132": "H170 0.99, Ga141 1.89, Ga123 2.11, Ga125 2.15", "F169": "Ga125 1.84", "H170": "O132 0.99"}, "bader_charges_e": {"Ga125": 2.03, "O132": -1.32, "F169": -0.77, "H170": 0.68, "sum over the atoms from the gas": -0.09}, "gap_eV": {"r²SCAN+rVV10": 3.44, "HSE06-D3(BJ)": 4.66}, "dipole_e_Å": -0.19}]}, "structures": {"about": "Positions in Å of the reacting groups and the atoms that hold them, with the vacuum along +z. The minima and saddles are r²SCAN+rVV10's. The slab is periodic in its plane, so two bonded atoms may be printed a cell apart.", "the path's start": "O105 4.29 3.99 14.02; O113 1.65 3.92 14.17; Ga123 1.42 1.89 14.24; Ga125 3.20 3.99 15.54; O132 2.79 2.13 15.61; O137 2.85 5.89 15.70; Ga141 4.24 1.02 15.82; O153 4.52 4.02 16.90; F169 1.40 2.32 18.00; H170 1.57 1.39 17.74", "the saddle": "O105 4.28 4.00 14.03; O113 1.64 3.91 14.20; Ga123 1.40 1.90 14.25; Ga125 3.19 3.99 15.56; O132 2.79 2.13 15.63; O137 2.85 5.89 15.71; Ga141 4.24 1.01 15.83; O153 4.52 4.02 16.90; F169 1.70 2.84 17.93; H170 1.85 2.06 17.41", "the path's end": "O105 4.18 3.99 14.17; O113 1.63 3.88 14.19; Ga123 1.37 1.90 14.17; Ga125 3.03 4.12 15.76; O132 2.83 1.98 15.71; O137 2.90 6.05 15.73; Ga141 4.39 0.92 15.83; O153 4.58 4.02 16.87; F169 1.67 3.88 16.98; H170 2.28 1.70 16.48"}, "run_times": ["search for the step's paths with the learned potential PET-MAD and D3(BJ) (170 atoms): 4,537 s on 16 vCPUs (AMD EPYC).", "starts for a second search with the learned potential PET-MAD and D3(BJ) (170 atoms): 395 s on 8 vCPUs (AMD EPYC).", "searches for saddles and their ends with a learned potential, and not DFT (170 atoms): 87 s on one shared H100.", "single points on a second search's paths with the learned potential PET-MAD and D3(BJ) (170 atoms): 159 s on 4 vCPUs (AMD EPYC).", "r²SCAN+rVV10 relaxation in VASP, with the learned potential PET-MAD choosing the steps, 9 runs (168 to 170 atoms): 559 to 2,319 s each on 32 vCPUs (AMD EPYC, Intel Xeon).", "r²SCAN+rVV10 single point in VASP, after a rough start in RPBE, 16 runs (168 to 170 atoms): 541 to 1,760 s each on 32 vCPUs (AMD EPYC, Intel Xeon).", "r²SCAN+rVV10 relaxation of a molecule in VASP, with the learned potential PET-MAD choosing the steps (2 atoms): 112 s on 8 vCPUs (AMD EPYC).", "r²SCAN+rVV10 single point of a molecule in VASP, after a rough start in RPBE, 2 runs (2 atoms): 38 to 94 s each on 8 vCPUs (AMD EPYC).", "r²SCAN+rVV10 search for saddles and their ends in VASP, with the learned potential PET-MAD choosing the steps (170 atoms): 27,571 s on 32 vCPUs (Intel Xeon).", "search for the lowest product with the learned potential PET-MAD and D3(BJ) (170 atoms): 372 s on 16 vCPUs (Intel Xeon).", "rev-vdW-DF2 single point of a molecule in VASP, after a rough start in RPBE (2 atoms): 34 s on 8 vCPUs (AMD EPYC).", "RPBE single point of a molecule in VASP, after a rough start in RPBE (2 atoms): 20 s on 8 vCPUs (AMD EPYC).", "HSE06-D3(BJ) single point of a molecule in VASP, after a rough start in RPBE (2 atoms): 30 s on 8 vCPUs (AMD EPYC).", "rev-vdW-DF2 single point in VASP, after a rough start in RPBE, 4 runs (168 to 170 atoms): 649 to 992 s each on 16 vCPUs (AMD EPYC, Intel Xeon).", "RPBE single point in VASP, after a rough start in RPBE, 4 runs (168 to 170 atoms): 525 to 852 s each on 16 vCPUs (AMD EPYC, Intel Xeon).", "HSE06-D3(BJ) single point in VASP, after a rough start in RPBE, 4 runs (168 to 170 atoms): 1,262 to 1,967 s each on 32 vCPUs (AMD EPYC, Intel Xeon).", "r²SCAN+rVV10 force constants by finite differences in VASP, 4 runs (168 to 170 atoms): 9,251 to 19,612 s each on 32 vCPUs (AMD EPYC, Intel Xeon).", "r²SCAN+rVV10 force constants by finite differences in VASP (2 atoms): 263 s on 8 vCPUs (AMD EPYC)."]}